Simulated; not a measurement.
{"formula": "Ag3Pd3IrO8", "space_group": "C2/m", "property": "Bader charges", "method": {"name": "r²SCAN, with Bader's analysis of the density", "program": "our DFT code", "known_error": "In our tests on over 100 crystals, our DFT code's and VASP's mean charges of an element differed by 0.01 e in the median, and by about 0.3 e at most, in perchlorates, where our DFT code's match a calculation with all the electrons."}, "notes": ["Sites are numbered by element in the order of the structure's list, and are given only where an element's atoms differ by 0.05 e or more.", "A Bader charge is not an oxidation state: in a salt it's usually smaller, and in an alloy it also counts how the atoms share the space.", "Our own script averages the atoms' charges, and gives any maximum of the density on a bond between two like atoms of a non-metal or metalloid to those atoms.", "Electrons between the atoms, as in an electride, count as an atom's unless the density has a maximum there.", "The values leave out spin–orbit coupling.", "The remaining notes are on the crystal's structure and ground state.", "Without a U, r²SCAN can turn an insulating oxide or halide with moments into a metal.", "The magnetic orders were compared without spin–orbit coupling, which is strong on Ir, and can change which is lowest.", "r²SCAN can give a metal moments that are too large, or that the real one lacks, and can choose the wrong order."], "caution": "The crystal's structure or ground state is in some doubt; see the notes after the results.", "values": {"mean_charges_e": {"Ag": 0.68, "Pd": 1.11, "Ir": 1.93, "O": -0.91}, "charges_of_unlike_sites_e": {"Ag1": 0.74, "Ag2": 0.65, "Pd1": 1.46, "Pd2": 0.94}, "mean_basin_volumes_Å3": {"Ag": 18.9, "Pd": 15.5, "Ir": 11.2, "O": 11.1}}, "structure": {"cell": {"a": 12.416, "b": 6.068, "c": 6.153, "beta": 117.35}, "sites": [["Ag", "2a", 0, 0, 0], ["Ag", "4f", 0.25, 0.25, 0.5], ["Pd", "2d", 0, 0.5, 0.5], ["Pd", "4e", 0.25, 0.25, 0], ["Ir", "2c", 0, 0, 0.5], ["O", "4i", 0.1466, 0, 0.8069], ["O", "4i", 0.3251, 0, 0.237], ["O", "8j", 0.0561, 0.2459, 0.3638]], "relaxed_in": "r²SCAN", "starting_structure": "a calculated one from the Alexandria database"}, "ground_state": {"method": "r²SCAN", "program": "our DFT code", "energy_above_hull_meV_per_atom": 76, "magnetic_order": "antiferromagnetic"}, "notes_on_the_results": {"notes": ["The remaining notes are on the crystal's structure and ground state.", "In its magnetic order, a distortion strains the crystal by up to 0.2%, which is averaged out in the structure that is given.", "Spin–orbit coupling takes the ground state's largest spin moment from 0.52 to 0.35 μB."]}, "run_times": {"this_property": ["Our DFT code, r²SCAN single point with Bader charges (30 atoms, 216 k-points, spin-polarised): 3.9 min on 16 vCPUs (Intel Xeon)."]}}